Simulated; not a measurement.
{"formula": "C18H20", "space_group": "P2_1/c", "property": "orbital make-up of the electronic states", "method": {"name": "r²SCAN+rVV10, with Löwdin's projections of the states", "program": "our DFT code", "known_error": "In our tests on 61 crystals, our DFT code and VASP agreed within 0.05 eV on a centre and 1 point on a share nine times in ten, but another choice of orbitals often changes a share by 10 to 60% of itself, and typically moves a centre by 0.1 eV, or by 0.3 for an early metal's d and 0.7 for a metal's p."}, "notes": ["Our DFT code projects the states on free atoms' orbitals, made orthogonal by Löwdin's method, and our own script averages over energy, so counts and shares are approximate.", "A shell's centre is the mean energy of the middle 80% of its filled states, over all its element's atoms, and its marks are the means around their 10% and 90% points. Its count includes its share of the bonds, so a formally empty shell has one too.", "Energies are from the valence-band top, and states are counted down to −12 eV, or −17 for C 2p. A shell may have gaps between its marks, so its centre is a mean and needn't be a level. Weight in a distant band can pull a mark far out, and the centre too.", "The shares of the highest filled and the lowest empty state are means over any states that are degenerate with them. Those within 0.3 eV can differ, since a flatter band nearby can outweigh that state.", "The rest of the states lies in shells that aren't named, such as most elements' outer s, or in no orbital, as between the atoms.", "The remaining notes are on the crystal's structure and ground state.", "In a crystal of molecules, the gap in r²SCAN+rVV10 was typically 35 to 45% narrower than by G₀W₀ in our tests."], "values": {"filled_shells": {"C 2p": {"electrons_per_atom": 3.2, "centre_eV": -4.41, "lower_mark_eV": -10.7, "upper_mark_eV": -0.6}, "H 1s": {"electrons_per_atom": 0.7, "centre_eV": -4.69, "lower_mark_eV": -9.2, "upper_mark_eV": -1.9}}, "shares_within_0.3_eV_of_the_valence_band_top_percent": {"C 2p": 97, "H 1s": 2, "the rest": 1}, "shares_within_0.3_eV_of_the_conduction_band_bottom_percent": {"C 2p": 90, "H 1s": 2, "the rest": 8}, "shares_of_the_highest_filled_state_percent": {"C 2p": 95, "H 1s": 4, "the rest": 1}, "shares_of_the_lowest_empty_state_percent": {"C 2p": 90, "H 1s": 2, "the rest": 9}}, "structure": {"cell": {"a": 5.35, "b": 17.623, "c": 7.34, "beta": 115.55}, "sites": [["C", "4e", 0.0457, 0.021, 0.3226], ["C", "4e", 0.0337, 0.5627, 0.8761], ["C", "4e", 0.0342, 0.7093, 0.4953], ["C", "4e", 0.062, 0.1127, 0.808], ["C", "4e", 0.1214, 0.6624, 0.6639], ["C", "4e", 0.147, 0.0712, 0.5098], ["C", "4e", 0.2396, 0.2074, 0.1495], ["C", "4e", 0.3361, 0.1109, 0.9553], ["C", "4e", 0.4246, 0.1579, 0.1238], ["H", "4e", 0.1525, 0.1307, 0.4686], ["H", "4e", 0.1793, 0.0277, 0.245], ["H", "4e", 0.1621, 0.5389, 0.2849], ["H", "4e", 0.18, 0.7475, 0.4765], ["H", "4e", 0.2455, 0.5801, 0.9787], ["H", "4e", 0.3069, 0.2444, 0.2803], ["H", "4e", 0.3355, 0.6649, 0.7766], ["H", "4e", 0.3607, 0.0552, 0.6108], ["H", "4e", 0.3601, 0.6566, 0.2662], ["H", "4e", 0.4838, 0.0732, 0.9366]], "relaxed_in": "r²SCAN+rVV10", "starting_structure": "a measured one from the Crystallography Open Database"}, "ground_state": {"method": "r²SCAN+rVV10", "program": "our DFT code", "energy_above_hull_meV_per_atom": 102, "magnetic_order": "none"}, "notes_on_the_results": {"notes": ["The remaining notes are on the crystal's structure and ground state.", "Its volume ends 8% smaller than in the measured structure from which it began. The calculation leaves out thermal and zero-point expansion."]}, "run_times": {"this_property": ["Our DFT code, r²SCAN+rVV10 single point with density of states (76 atoms, 60 k-points, 396-point k-mesh for the density of states): 2.4 min on 16 vCPUs (AMD EPYC)."]}}